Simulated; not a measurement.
{"molecule": "As(NMe2)", "what": "The cross section and rate for the ionisation of (dimethylamido)arsenic by electrons, with its polarisability, in the gas", "formula": "C2H6AsN", "ligands": {"NMe2": "dimethylamido"}, "about": "Each species is calculated as one molecule in vacuum, in its lowest form found. Molecules are chosen to fill series, and some have never been made.", "series": ["The ions of M(NMe2), in the gas", "The ions of AsX, in the gas", "The ions of AsHₙ(NMe2), in the gas", "The ions of As(NMe2)ₙ, in the gas"], "method": {"structure": "The lowest form found of the neutral, a triplet, from starts that the learned potential OrbMol-v2 proposed. It was relaxed in ωB97X-D3(BJ), in PySCF.", "cross_section": "The binary-encounter-Bethe (BEB) model of Kim and Rudd (Phys. Rev. A 50, 3954), a formula with no fitted constant, on the binding and kinetic energies of Hartree–Fock orbitals from PySCF 2.15.1. Those are in def2-TZVP. The level with the largest share (96%) of the orbital that ωB97X-D3(BJ)'s ion lacks is moved to ωB97M-V's vertical ionisation energy, as is any that lies above that, and the others keep Hartree–Fock's energies, which are often too deep. The rates depend strongly on those levels, so they're rougher than the peak. It's the total over all the ions that a collision gives, but leaves out excitation followed by autoionisation. Orbitals of like energies are listed together. Atoms beyond Ne have that basis uncontracted, and SBKJC core potentials, after Huo and Kim (Chem. Phys. Lett. 319, 576). Ionisation from those cores is left out.", "on_G₀W₀'s_levels": "The same sum, on ωB97X-D3(BJ)'s orbitals in that basis, with their binding energies from PySCF's G₀W₀ (density-fitted, by analytic continuation), and with no level moved. Each estimates a band of the photoelectron spectrum, without spin–orbit coupling, though beyond about 20 eV a real band often breaks up into satellites. Levels that DFT puts deeper than 40 eV only keep DFT's energies, and are marked so. A level's make-up is Löwdin's, in the free atoms' orbitals. Each spin has levels of its own, which only roughly stand for the ion's multiplets.", "dipole_and_polarisability": "ωB97M-V without its VV10 term, in PySCF, with all electrons in x2c-TZVPPall and diffuse functions. The polarisability is the electronic part alone, from the dipole in small static fields."}, "checks_against_measurements": ["On 13 measured peak cross sections of main-group molecules (etchants, CO2 and halides of Si, Ga, Ge and Sn), BEB on Hartree–Fock's levels is off by a mean of 1.54 Å² (20.6%), and it misses the limits that were set beforehand (20% in values, 50% in their differences, and 85% of those with the right sign). Its mean signed error is -9.8%, and its largest is 3.71 Å². Its differences between related molecules are 38% off, and 10 of the 11 that are clearly not zero have the right sign. On those 13, BEB on G₀W₀'s levels is off by 22.7%, and misses the limits too. On 7 more (alcohols, oxides of nitrogen and C2H2), which are too few to judge, the two are off by 12.5% and 20.6%, or 16.1% and 19.5% with a rough value for SiMe4.", "The rates, and the cross sections away from the peak, aren't checked.", "On 240 measured photoelectron bands up to 20 eV, of 50 small closed-shell molecules with no metal (matched in order), G₀W₀ is off by a mean of 0.24 eV (1.6%) and at most 1.0 eV, which passes the limit of 3% that was set beforehand. On 58 measured first bands of closed shells, many with heavy atoms, G₀W₀ is off by a mean of 0.15 eV (1.3%) and at most 0.5 eV, which passes the limit of 3% that was set beforehand. Radicals' aren't checked.", "On 16 measured polarisabilities (of hydrides, halides, three metallocenes and OsO4), ωB97M-V is off by a mean of 0.31 Å³ (3.6%), which passes the limit of 6% that was set beforehand, as do its trends. It had no case like this one, so this counts as unchecked."], "doubts": ["Some of these results are doubtful; see the notes after them."], "vertical_ionisation_energy_eV": {"ωB97M-V": 7.05, "PBE0-D3(BJ)": 7.07, "r²SCAN-D4": 7.03, "B2GP-PLYP-D3(BJ)": 7.15, "CCSD(T)": 6.99}, "Hartree–Fock_orbitals_[binding_eV,kinetic_eV,electrons]": [[7.9, 26.4, 1, "moved to the ionisation energy"], [9.2, 15.5, 1], [9.5, 36.6, 1], [11.3, 30.8, 1], [11.7, 27.9, 1], [12.7, 33.4, 1], [14.2, 33.6, 2], [14.9, 27.5, 2], [15.4, 23.0, 1], [16.5, 24.6, 1], [16.6, 34.0, 2], [16.9, 26.0, 1], [17.3, 27.5, 1], [18.8, 27.2, 1], [20.8, 27.4, 1], [23.4, 35.0, 1], [24.2, 28.4, 1], [26.1, 37.1, 2], [32.7, 45.8, 2], [306.2, 435.9, 4], [423.2, 601.9, 2]], "BEB_cross_section_Å²": {"8 eV": 0.164, "10 eV": 0.627, "12 eV": 1.34, "15 eV": 2.58, "20 eV": 5.02, "30 eV": 8.56, "50 eV": 11.3, "70 eV": 11.7, "100 eV": 11.2, "200 eV": 8.65, "500 eV": 4.97, "1000 eV": 2.99}, "its_peak": {"eV": 68, "Å²": 11.7}, "BEB_rate_coefficient_for_Maxwellian_electrons_m³_per_s": {"kT = 2 eV": {"value": 7.7e-16, "with_the_methods'_highest_and_lowest_ionisation_energies": [7.4e-16, 7.9e-16]}, "kT = 3 eV": {"value": 4.2e-15, "with_the_methods'_highest_and_lowest_ionisation_energies": [4.1e-15, 4.3e-15]}, "kT = 5 eV": {"value": 2.1e-14, "with_the_methods'_highest_and_lowest_ionisation_energies": [2.1e-14, 2.1e-14]}, "kT = 10 eV": {"value": 9.1e-14, "with_the_methods'_highest_and_lowest_ionisation_energies": [9.1e-14, 9.2e-14]}}, "on_G₀W₀'s_levels": {"G₀W₀_levels_[binding_eV,kinetic_eV,electrons,make-up]": [[7.2, 27.1, 1, "66% As 4p, 27% N 2p"], [8.6, 15.8, 1, "96% As 4p"], [9.0, 35.3, 1, "59% N 2p"], [10.2, 31.4, 1, "44% N 2p, 33% As 4p"], [11.4, 31.6, 1, "27% N 2p, 27% As 4p"], [12.1, 34.1, 1, "31% N 2p, 24% As 4p"], [13.6, 33.8, 2, "54% C 2p, 33% H 1s"], [14.2, 28.2, 2, "59% C 2p, 38% H 1s"], [14.8, 23.1, 1, "41% C 2p, 28% As 4s"], [15.6, 25.5, 2, "48% C 2p, 24% H 1s"], [15.6, 35.3, 2, "46% C 2p, 30% N 2p"], [15.9, 27.3, 1, "49% C 2p, 23% H 1s"], [17.6, 28.0, 1, "27% As 4s, 24% C 2p"], [18.4, 29.4, 1, "32% As 4s, 20% H 1s"], [21.0, 33.7, 1, "23% H 1s, 22% C 2s"], [21.3, 28.6, 1, "28% As 4s, 20% N 2p"], [23.3, 38.3, 2, "47% C 2s, 31% H 1s"], [28.0, 46.6, 2, "46% N 2s, 24% C 2s"], [280.3, 435.5, 4, "99% C 1s", "DFT's"], [392.4, 601.4, 2, "100% N 1s", "DFT's"]], "BEB_cross_section_Å²": {"8 eV": 0.132, "10 eV": 0.734, "12 eV": 1.59, "15 eV": 3.02, "20 eV": 5.83, "30 eV": 9.7, "50 eV": 12.5, "70 eV": 12.9, "100 eV": 12.2, "200 eV": 9.39, "500 eV": 5.37, "1000 eV": 3.22}, "its_peak": {"eV": 66, "Å²": 12.9}, "BEB_rate_coefficient_for_Maxwellian_electrons_m³_per_s": {"kT = 2 eV": 8.7e-16, "kT = 3 eV": 4.9e-15, "kT = 5 eV": 2.4e-14, "kT = 10 eV": 1e-13}, "agreement": "Its first level, at 7.18 eV, is 2% above ωB97M-V's vertical ionisation energy without its spin–orbit shift. Its peak is 10% above that on Hartree–Fock's levels, and its rate at kT = 3 eV is 15% above theirs."}, "in_ωB97M-V": {"dipole_moment_D": 1.46, "mean_polarisability_Å³": 10.6}, "atoms_in_ωB97X-D3(BJ)_Å": "As 0.000 0.000 0.000; C -2.793 -0.518 -0.060; N -1.519 -0.831 0.554; C -1.609 -1.380 1.891; H -2.639 -0.149 -1.076; H -3.343 0.248 0.506; H -3.418 -1.417 -0.113; H -2.207 -2.299 1.883; H -0.613 -1.626 2.264; H -2.077 -0.675 2.593", "notes_on_the_results": {"doubts": ["The singlet of As(NMe2) lies too close to its triplet to be sure of its spin.", "In the reference determinant of CCSD(T), As(NMe2)⁺ at the neutral's structure is a mixture of spins (⟨S²⟩ is 0.98, against 0.75 for a pure doublet), which makes CCSD(T) and B2GP-PLYP-D3(BJ) less sure."]}, "run_times": ["ωB97X-D3(BJ) relaxations of a neutral species, with its vibrations, and its single points in four functionals and with spin–orbit coupling, and its ions at that structure, its Hartree–Fock orbitals and its dipole in small fields, in PySCF (10 atoms): 600 s on 4 vCPUs (AMD EPYC).", "ωB97X-D3(BJ) single points of a neutral and its cation, with the neutral's Hartree–Fock orbitals and G0W0 levels, in PySCF (10 atoms): 79 s on 4 vCPUs (AMD EPYC)."]}